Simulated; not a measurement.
{"step": "Ru(Me-amd)2(CO)2* → Ru(Me-amd)(CO)2* + Me-amd*", "covered_by": "O*, 10 in the cell, or 5.9 a nm²", "abbreviations": {"Me-amd": "N,N'-dimethylacetamidinate, C4H9N2"}, "face": "Ru(10-15)", "about": "Part of a network of reactions for the thermal atomic layer deposition of Ru on itself. The slab was cut from the crystal at rev-vdW-DF2's lattice (a = 2.711, c = 4.276 Å), and is 7.2 Å thick, with its lowest 50% of atoms held. It has narrow (0001) terraces, between steps of both close-packed sorts. In rev-vdW-DF2's tests of this slab with Cl, CO and an adatom, a finer k-mesh than the energies' moved an energy of adsorption by up to 0.01 eV (0.6%), a wider cell (where the site was the same) by 0.01 eV (0.6%), and more held layers by 0.13 eV (7.0%), where the percentages are of those energies' mean size.", "method": "Plane-wave PAW DFT in our DFT code. rev-vdW-DF2 made the structures and vibrations, from starts that learned potentials proposed, and r²SCAN+rVV10, optB88-vdW and RPBE are single points on those structures. optB88-vdW is close kin to rev-vdW-DF2, so their agreement shows little. RPBE has no dispersion, so it binds large fragments too weakly, to the slab and to each other. A star marks what is adsorbed. Energies are electronic, with no zero-point energy unless they say so. PET-MAD ran with D3 dispersion. The slab is Ru100, with its lowest 50 atoms held, in a cell of 1.69 nm² by 25 Å, with a dipole correction. Its k-mesh is 2×2 shifted for structures and 2×2 shifted for energies, which are extrapolated from a Gaussian smearing of 0.2 eV. Each energy had a search for lower electronic states. rev-vdW-DF2's also tested for a magnet, and the other methods have spin only where it found one. In a bond or a structure the slab's atoms are marked (s) and the layer's (l), and z is from the slab's highest atom under the layer alone. Atoms count as bonded within 1.22 times the sum of their covalent radii plus 0.1 Å, and hollows of different stacking aren't told apart. Wavenumbers are with the slab held still, so by the reduced mass the stretch of a bond to one of its atoms is too low, by up to about half where that atom is much the lighter. The layer is held still too, so the stretch of a heavy atom's bond to one of its light atoms can be several times too low. The layer's copies are spectators, and whatever the equation names is added to them. Every structure has that same count, which stay whole on the slab but are arranged anew, and its energy is taken against the layer alone, as its own search arranged it, which needn't be the lowest way. What is added can squeeze the spectators into the rest of a small cell, which can cost more than on a wide face at this coverage. Only a metal atom that is added, bare or in a complex, may bond to spectators, and not if one of its ligands is their like. Any other bond to one counts as another species, and so as another step. Whether such a layer would form, or last at a process's temperature, isn't tested here. Each reactant and product is at its lowest found, in a cell of its own with the whole layer. But Ru(Me-amd)2(CO)2* was sought by landing the free molecule, so a lower form may lie behind a barrier. A path may pass through such a form, and the values still count from the given one.", "the_layer_alone_in_rev-vdW-DF2": {"copies_by_their_bonds": {"O to 3 Ru": 8, "O to 2 Ru": 2}}, "search": "The learned potential PET-MAD began 32 scans, tried tops in 64 further arrangements of the spectators, and refined the lowest. DFT tried 3 of its lowest paths, and a lower one may exist. Moves between sites, of the spectators too, are taken to be faster than the step.", "known_errors": ["Against 15 barriers of small molecules on Ru, Rh, Ir and NiAl, derived from measurements (three are those of functionals that match molecular beams, one of them RPBE), the mean absolute error was 0.41 eV (46% of the mean size) in rev-vdW-DF2, 0.50 (55%) in r²SCAN+rVV10, 0.35 (39%) in optB88-vdW and 0.16 (18%) in RPBE. On average rev-vdW-DF2 put the 7 from the gas 0.56 eV (77%) too low, the 5 splittings on the surface 0.29 eV (31%) too low and the 3 recombinations 0.28 eV (22%) too high. In rev-vdW-DF2, 29 differences between them of over 0.2 eV (0.87 on average) were 58% off, and 86% had the right sign. So rev-vdW-DF2 missed our pass mark (0.2 eV and 25%, with differences under 50% off and 85% right in sign). RPBE met it. Trends between faces are barely tested. No measured case had a halogen, a precursor or a large ligand, or was on Mo or a silicide.", "In all 26 whole reactions that were checked against tabulated enthalpies (of metal halides, carbonyls and RuO₄), all four methods put the way from the gaseous precursor to the film too far uphill, by a mean 1.6 to 1.9 eV a molecule (47% to 57% of the mean size). Their spread doesn't show this error, and how it's shared among the steps is unknown.", "That check is of clean faces. Among spectators only two values were checked, water's binding among O on Ru and CO's barrier to burning among O on Rh (with 0.44 of a layer, against the measured 0.5), and the mean absolute error was 0.18 eV (20% of the mean size) in rev-vdW-DF2, 0.33 (37%) in r²SCAN+rVV10, 0.18 (21%) in optB88-vdW and 0.27 (30%) in RPBE. These are too few for a pass.", "A lower arrangement may exist. A fragment that is no step's reactant has seldom had such a start.", "Of 161 random states and tops on covered faces, a search twice as long from another seed found one lower by over 0.1 eV for 29 (18%), by 1.12 eV at most, and only a higher one for 25. It found one for 1 of the 2 that had none.", "In 14 random cases with no spin in the narrower cells, VASP's r²SCAN+rVV10 gave the saddles' heights over their two ends within 0.008 eV of this program's on average (1.0% of their mean size), and 0.04 eV at worst."], "outcome": "The top is a saddle that was converged on DFT's forces, with a negative curvature along its mode. DFT relaxations from its two sides gave the structures before and after it. Those could stop at 0.05 eV/Å, so either may be a shelf and no true minimum.", "top_above_the_reactants_eV": {"covered": {"rev-vdW-DF2": 0.03, "r²SCAN+rVV10": 0.03, "optB88-vdW": 0.03, "RPBE": 0.02, "range": "0.01 eV, of values near zero (0.00 eV without RPBE)"}, "clean": {"rev-vdW-DF2": 0.14, "r²SCAN+rVV10": 0.12, "optB88-vdW": 0.08, "RPBE": 0.04}}, "top_above_the_free_molecule_eV": {"covered": {"rev-vdW-DF2": -3.85, "r²SCAN+rVV10": -4.67, "optB88-vdW": -3.9, "RPBE": 0.42, "range": "5.09 eV, 159% of their mean size (0.82 eV without RPBE)", "signs": "differ, but only by RPBE's"}, "clean": {"rev-vdW-DF2": -5.53, "r²SCAN+rVV10": -6.32, "optB88-vdW": -5.47, "RPBE": -1.84}}, "rise_of_the_top_from_the_clean_face_eV": {"rev-vdW-DF2": 1.68, "r²SCAN+rVV10": 1.66, "optB88-vdW": 1.56, "RPBE": 2.26, "range": "0.70 eV, 39% of their mean size (0.12 eV without RPBE)", "signs": "agree"}, "entrance": "PET-MAD pressed the molecule through the layer onto the slab and lifted it off in several ways, and DFT relaxed only the highest point of the lowest one or two, with the height of its centre held and springs that keep its bonds from stretching far, which can raise it. A point whose layer then moved by over 0.8 Å is passed over, so the easiest way in may be lower. It lay 2.1 Å from the slab, and at -0.88 eV against the free molecule in rev-vdW-DF2. So no clear barrier over the gas was seen, but the potential may hide one further in.", "rates": {"about": "By transition-state theory, at kT/h over the highest in free energy of the top and the two sides, with no tunnelling, diffusion or count of equivalent paths. Where two fragments meet, a constant is per site, and is to be multiplied by both coverages. The adsorbate's atoms vibrate harmonically on a rigid slab, with imaginary modes and those under 50 cm⁻¹ raised to that, which understates the entropy of what is loosely bound. They leave out the layer's own vibrations and the entropy of its arrangements. The products apart have no energy here, so no rise to them is counted.", "°C": [200, 300, 400], "forward": {"rev-vdW-DF2_zero_point_change_to_the_top_eV": -0.01, "rev-vdW-DF2_prefactor_over_the_top_at_300_°C_per_s": "2.9e+12", "log10_rate_constant_per_s": {"rev-vdW-DF2": [12.3, 12.3, 12.4], "r²SCAN+rVV10": [12.3, 12.3, 12.4], "optB88-vdW": [12.2, 12.3, 12.3], "RPBE": [12.4, 12.5, 12.5], "range": [0.2, 0.2, 0.2], "range_without_RPBE": [0.1, 0.0, 0.1]}}, "from_the_gas": {"about": "Of an ideal gas that is trapped at every collision, and then either leaves or takes this step, on 15 sites a nm². It assumes a free way to where the path begins, which may be a ready hole in the layer, so the real chance may be orders of magnitude lower.", "collisions_per_site_and_s_at_10_Pa": [4500.0, 4100.0, 3700.0], "log10_chance_per_collision_if_the_way_in_is_free": {"rev-vdW-DF2": [0.0, 0.0, 0.0], "r²SCAN+rVV10": [0.0, 0.0, 0.0], "optB88-vdW": [0.0, 0.0, 0.0], "RPBE": [-17.9, -17.0, -16.3], "range": [17.9, 17.0, 16.3], "range_without_RPBE": [0.0, 0.0, 0.0]}}}, "in_rev-vdW-DF2": {"apart": {"Ru(Me-amd)2(CO)2*": "Ru to 2 Ru; N to 1 Ru (×4); C to 1 Ru (×2)"}, "along_the_path": {"before": {"eV_against_the_top_on_the_structures_mesh": -0.03, "parting_Ru1–N21_Å": 2.33, "bonded": "Ru to 2 Ru; N to 1 Ru (×4); C to 1 Ru (×2)"}, "top": {"eV_against_the_top_on_the_structures_mesh": 0.0, "parting_Ru1–N21_Å": 2.55, "bonded": "Ru to 3 Ru; N to 1 Ru (×3); C to 1 Ru (×2); N to 2 Ru"}, "after": {"eV_against_the_top_on_the_structures_mesh": -0.28, "parting_Ru1–N21_Å": 3.49, "bonded": "Ru to 5 Ru; N to 1 Ru (×3); C to 1 Ru (×2); N to 2 Ru"}}, "at_the_top": {"bonds_to_the_slab_Å": {"Ru1–Ru(s)": [2.77, 3.05, 3.15], "N6–Ru(s)": [2.08], "C7–Ru(s)": [2.16], "N12–Ru(s)": [2.06], "N21–Ru(s)": [2.22], "N27–Ru(s)": [2.05, 2.44], "C32–Ru(s)": [2.0]}, "own_bonds_Å": {"Ru1–N6": 2.08, "C2–N6": 1.47, "N6–C7": 1.41, "C7–C8": 1.5, "Ru1–N12": 2.18, "C7–N12": 1.44, "N12–C13": 1.47, "C17–N21": 1.47, "N21–C22": 1.36, "C22–C23": 1.5, "C22–N27": 1.35, "N27–C28": 1.47, "Ru1–C32": 2.01, "C32–O33": 1.21, "Ru1–C34": 1.84, "C34–O35": 1.16}, "bader_charge_e": -0.48, "bader_charges_e": {"Ru1": 0.85, "C2": 0.32, "N6": -0.98, "C7": 0.57, "C8": 0.03, "N12": -0.98, "C13": 0.33, "C17": 0.31, "N21": -1.04, "C22": 0.93, "C23": 0.01, "N27": -1.1, "C28": 0.3, "C32": 0.64, "O33": -1.1, "C34": 0.93, "O35": -1.12}, "work_function_eV": {"the_layer_alone": 5.87, "with_it": 4.33}, "wavenumbers_cm-1": "60i 60 75 78 92 93 102 109 118 121 132 174 179 198 212 220 221 227 232 239 250 262 266 297 306 331 335 354 357 380 397 404 436 454 480 488 498 514 517 527 532 540 579 600 626 735 793 884 936 994 1009 1011 1013 1074 1083 1085 1092 1095 1103 1103 1108 1122 1136 1210 1296 1300 1340 1358 1358 1391 1393 1395 1400 1409 1416 1421 1424 1426 1430 1433 1438 1441 1445 1454 1466 1607 1941 2914 2920 2922 2925 2927 2939 2980 2985 2994 2998 2999 3004 3012 3026 3029 3059 3064 3096", "to_the_nearest_spectators_Å": ["H9–O(l) 2.26", "H4–O(l) 2.53", "H26–O(l) 2.58"], "structure_Å": "Ru1 0.00 0.00 1.29; C2 -0.70 2.88 2.24; H3 -0.88 2.48 3.25; H4 -1.64 2.88 1.68; H5 -0.34 3.92 2.32; N6 0.28 2.04 1.54; C7 1.63 2.00 1.92; C8 2.23 2.87 2.99; H9 1.86 3.90 2.90; H10 3.32 2.90 2.89; H11 1.98 2.48 3.99; N12 2.02 0.62 1.81; C13 2.85 0.08 2.90; H14 3.12 -0.96 2.68; H15 3.79 0.65 2.99; H16 2.31 0.13 3.85; C17 1.26 -2.76 1.90; H18 1.51 -3.82 1.98; H19 1.38 -2.28 2.88; H20 1.97 -2.29 1.20; N21 -0.10 -2.55 1.38; C22 -1.07 -3.13 2.15; C23 -0.78 -3.73 3.49; H24 -1.59 -3.52 4.20; H25 0.15 -3.38 3.93; H26 -0.72 -4.83 3.37; N27 -2.33 -3.25 1.67; C28 -3.42 -3.71 2.55; H29 -4.34 -3.78 1.95; H30 -3.20 -4.71 2.96; H31 -3.59 -2.99 3.36; C32 -2.01 -0.02 1.19; O33 -2.96 0.04 1.93; C34 -0.35 -0.28 3.08; O35 -0.62 -0.52 4.18; Ru(s) 0.77 -0.49 -1.62; Ru(s) -1.81 -0.35 -0.77; Ru(s) 2.75 0.59 -0.12; Ru(s) 1.35 2.81 -0.06; Ru(s) -0.52 -2.74 -0.79; Ru(s) -1.76 -4.91 -0.02; Ru(s) -3.09 -2.63 -0.13; O(l) 1.73 4.60 0.76; O(l) -3.94 2.95 0.64; O(l) -1.17 -6.24 1.26"}}, "notes": ["Ru(Me-amd)2(CO)2* is bound differently on the clean face (Ru to 2 Ru; N to 1 Ru (×3); C to 1 Ru (×3); N to 2 Ru; O to 1 Ru), so the two faces' values are of unlike states.", "In RPBE the reactant lies above the free molecule at this structure, so barriers and rates from that state mean little there."], "doubts": ["Some of these results are doubtful; see the notes after them."], "notes_on_the_results": {"doubts": ["In rev-vdW-DF2 1 of 4 starts of Ru(Me-amd)2(CO)2* on the clean face didn't stay as they were. The lowest of those became Ru(Me-amd)(CO)2* + Me-amd*, 0.19 eV below the given state, which may be short-lived."]}, "run_times": ["a search for a fragment's layers with the learned potential PET-MAD (140 atoms): 4,876 s on 16 vCPUs (AMD EPYC).", "anneals by molecular dynamics, and relaxations with a learned potential, and not DFT (110 atoms): 48 s on one shared H100.", "relaxations with a learned potential, and not DFT (110 atoms): 1 s on one shared H100.", "rev-vdW-DF2 relaxation of a slab in our DFT code, 5 runs (110 atoms): 116 to 188 s each on 16 vCPUs (AMD EPYC, Intel Xeon).", "rev-vdW-DF2 single point on a slab in our DFT code, with a search for lower electronic states, 4 runs (110 to 145 atoms): 81 to 1,042 s each on 16 vCPUs (AMD EPYC).", "a search for a fragment's poses with the learned potential PET-MAD (135 atoms): 2,408 s on 16 vCPUs (AMD EPYC).", "a search for a step's saddles with the learned potential PET-MAD, 2 runs (135 to 145 atoms): 1,097 to 2,359 s each on 16 vCPUs (AMD EPYC, Intel Xeon).", "a search for a fragment's poses among spectators with the learned potential PET-MAD (145 atoms): 2,497 s on 16 vCPUs (AMD EPYC).", "rev-vdW-DF2 search for a saddle and its ends in our DFT code, with the learned potential PET-MAD choosing the steps (145 atoms): 2,820 s on 16 vCPUs (AMD EPYC).", "r²SCAN+rVV10 single point on a slab in our DFT code, with a search for lower electronic states, 2 runs (110 to 145 atoms): 335 to 1,066 s each on 16 vCPUs (AMD EPYC, Intel Xeon).", "optB88-vdW single point on a slab in our DFT code, with a search for lower electronic states, 2 runs (110 to 145 atoms): 96 to 149 s each on 16 vCPUs (AMD EPYC, Intel Xeon).", "RPBE single point on a slab in our DFT code, with a search for lower electronic states, 2 runs (110 to 145 atoms): 61 to 101 s each on 16 vCPUs (AMD EPYC, Intel Xeon).", "rev-vdW-DF2 force constants of an adsorbate by finite differences in our DFT code, 6 runs (145 atoms): 1,369 to 3,427 s each on 16 vCPUs (AMD EPYC, Intel Xeon)."]}